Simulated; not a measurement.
{"formula": "NiRhPd", "space_group": "Pmm2", "property": "magnetic ground state among collinear orders", "method": {"name": "r²SCAN", "program": "dft", "known_error": "On metals of V to Ni other than oxides and halides in our tests, it told rightly whether a magnet has a net moment or is an antiferromagnet in 82 of 96, made strong magnets' net moments 14% too large on average, and gave moments to 13 of 22 that have no magnetic order. Its competing phases and elements may have used any of our builds. Put on one zero, their energies agreed within 0.13 meV per atom in nine of ten, but about one magnetic run in fifty ended in another state."}, "notes": ["The moments are spins alone, and a site's is that within a sphere whose radius is about 0.4 of its atom's shortest bond.", "A label such as Ni1 counts that element's sites, in the structure's order.", "Moments that are too large can reverse the polarisation's sign, as they do in iron.", "In our tests r²SCAN made most magnetic metals' net moments too large, a few by over half. A weak moment can be several times too large, and even a large one may not be real."], "caution": "Some of these results are doubtful; see the notes after them.", "structure": {"cell": {"a": 2.683, "b": 3.717, "c": 8.007}, "sites": [["Ni", "1a", 0, 0, 0], ["Ni", "1d", 0.5, 0.5, 0.1566], ["Rh", "1a", 0, 0, 0.3081], ["Rh", "1d", 0.5, 0.5, 0.475], ["Pd", "1a", 0, 0, 0.6584], ["Pd", "1d", 0.5, 0.5, 0.8425]], "relaxed_in": "r²SCAN", "starting_structure": "a calculated one from the Alexandria database"}, "values": {"magnetic_order": "ferromagnetic", "kind_of_order_is_decided_in_this_method": true, "net_moment_μB_per_formula_unit": 1.93, "magnetisation_T": 0.56, "site_moments_μB": {"Ni1": 1.07, "Ni2": 0.95, "Rh1": 0.79, "Rh2": 0.66, "Pd1": 0.25, "Pd2": 0.32}, "spin_polarisation_at_fermi_level_percent": -17, "list_of_orders": [{"order": "parallel spins", "energy_meV_per_magnetic_atom": 0}, {"order": "spins opposed in none of the Ni2–Rh2 pairs at 2.55 Å, none of the Ni2–Rh1 pairs at 2.59 Å, none of the Ni1–Ni2 pairs at 2.61 Å, all of the Ni1–Rh2 pairs at 4.79 Å and all of the Ni2–Rh2 pairs at 5.46 Å (0.4 to 0.7 μB on Rh)", "energy_meV_per_magnetic_atom": 6.7}, {"order": "spins opposed in all of the Ni2–Rh2 pairs at 2.55 Å, all of the Ni1–Ni2 pairs at 2.61 Å, none of the Ni1–Rh2 pairs at 4.79 Å and all of the Ni2–Rh2 pairs at 5.46 Å (0.2 μB on only half of the Rh)", "energy_meV_per_magnetic_atom": 31}]}, "ground_state": {"method": "r²SCAN", "program": "dft", "energy_above_hull_meV_per_atom": 62}, "notes_on_the_results": {"notes": ["By their coarse meshes of k-points, the list's energies can be several meV off.", "The polarisation is averaged over about 0.1 eV, and is negative since it favours the minority spin.", "This is the lowest state found from 34 collinear starts. The list's distances and energies, per Ni or Rh atom, are from rougher runs with fewer k-points, on the structure relaxed from parallel spins. With the two compared states relaxed and with the full k-points, the best other state lies 5.4 meV per Ni or Rh atom higher. The list leaves out further states, from +34 up.", "The ground state leaves out spin–orbit coupling, which is strong on Rh, and can change or remove the moments, and with them the order and any gap."]}}